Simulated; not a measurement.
{"formula": "LiPaCS", "space_group": "R-3m", "property": "band gap", "method": {"name": "HSE06, without phonons or spin–orbit coupling, but for the values that name the coupling", "program": "dft", "known_error": "In our three tests on gaps that end in an empty f level, HSE06 without spin–orbit coupling lay 0 to 1.1 eV above the measured optical gap."}, "notes": ["HSE06's band edges were sought on its k-mesh, at points where the ground state's bands lie at or near their edges, and where its own levels pointed to a narrower gap. So a place that symmetry doesn't fix is usually taken from those bands, and is only rough.", "The change that spin–orbit coupling makes to the gap is from HSE06 made self-consistent with it.", "Coordinates of k are in the reciprocal axes of the conventional cell.", "The remaining notes are on the crystal's structure and ground state.", "Few compounds of Pa have been made, so a missing competing phase is likelier than usual."], "values": {"band_gap_eV": 1.11, "gap_type": "indirect", "valence_top_at": "near k = (0.33, 0.33, 0)", "conduction_bottom_at": "Γ", "least_direct_gap_eV": 1.38, "least_direct_gap_at": "near k = (0.33, 0.33, 0)", "band_gap_with_spin_orbit_eV": 1.09, "least_direct_gap_with_spin_orbit_eV": 1.36}, "structure": {"cell": {"a": 3.943, "c": 30.021}, "sites": [["Li", "6c", 0, 0, 0.1957], ["Pa", "6c", 0, 0, 0.381], ["C", "6c", 0, 0, 0.3035], ["S", "6c", 0, 0, 0.1124]], "relaxed_in": "r²SCAN", "starting_structure": "a calculated one from the Alexandria database"}, "ground_state": {"method": "r²SCAN", "program": "dft", "energy_above_hull_meV_per_atom": 4, "band_gap_eV": 0.62, "band_gap_with_spin_orbit_eV": 0.58, "magnetic_order": "none"}, "run_times": {"this_property": ["HSE06 single point with band energies, 2 runs (8 atoms): 26 s (49 k-points, bands at 1 k-point) and 82 s (121 k-points, bands at 5 k-points) on 16 vCPUs (Intel Xeon).", "HSE06 single point (8 atoms, 121 k-points): 18 s on 16 vCPUs (AMD EPYC).", "HSE06+SOC single point with band energies (8 atoms, 49 k-points, bands at 1 k-point): 63 s on 16 vCPUs (AMD EPYC).", "Together these used 50 vCPU-minutes."]}}